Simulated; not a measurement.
{"film": "amorphous In–Ga–Zn oxide (In:Ga:Zn = 2:1:1)", "defect": "an oxygen vacancy", "method": "Plane-wave PAW DFT in VASP 6.6.1, with the potentials In_d, Ga_d_GW, Zn, O and H, at 450 eV, in a periodic amorphous cell of about 72 metal atoms, made self-consistent at the one k-point (¼, ¼, ¼). Each run begins with a rough one in PBEsol, which in a charged cell gives a BRMIX warning, as it starts from neutral atoms. Every run is a single point at a structure that r²SCAN relaxed in our DFT code, in a cell that a learned potential had quenched. A defect's structure is a minimum from a search about one site. It needn't be the lowest there, nor its charge the stable one. The cell has one defect for about 100 O, and a uniform background cancels any charge. Its O are matched to the perfect film's by the least movement, which also names any vacant site, and a distance from the defect is from the nearest of that site and its H. r²SCAN and LAK are meta-GGAs, and HSE06 is a screened hybrid. A quadrupole coupling, as NMR sees it, is C_Q = eQV_zz/h, where V_zz is the largest principal value in size of the electric field gradient at the nucleus, with the atoms at rest and no spin. η is that tensor's asymmetry, from 0 to 1, and near 1 the sign of C_Q means little. Q is 2.85783 for ²H, −25.58 for ¹⁷O, 772 for ¹¹⁵In, 107 for ⁷¹Ga and 122 for ⁶⁷Zn, in mb (Pyykkö, Mol. Phys. 116, 1328, 2018), the last good to 8%. The cores are frozen, so their polarisation is left out. The atoms described are any H, any hydroxyl's O, the nearest metal to any H on metal and, where electrons are trapped, the nearby metal or pair of metals whose spheres gain most s electrons in r²SCAN. Beside an H, those must also match the metals that hold the electrons in our DFT code. If that leaves no O or no metal, the most changed one is added, which is that within 4 Å whose 1s level the defect moves most, up or down. In, Ga and Zn count as bonded to O within 2.65, 2.35 and 2.5 Å, and to H within 2.45, 2.2 and 2.25, and H to O within 1.3.", "film's_making": "The film is modelled by 8 cubic, periodic and stoichiometric cells of 171 atoms, with no surface and no hydrogen of their own. A learned potential cooled each from a melt, at 10 K/ps from 1,900 to 700 K, at no pressure. r²SCAN relaxed the cells to zero pressure, though a cube keeps a shear stress of about 1 GPa, and aged them: it put a vacancy (neutral, and +2) or a proton at each O, or a hydride beside each metal atom, relaxed, undid that and relaxed again, and kept any form that was over 0.04 eV lower with no O–O or metal–metal bond. A wider search can still find lower ones. A sputtered or ALD film isn't made so, and its structure may differ.", "known_errors": "Against PySCF's r²SCAN with all electrons in 11 small molecules, the gradients at In, Ga and Zn were on average 10 to 12% too small with the usual potentials, and 2 to 4% with semicore ones, which free the next s and p shells. With either they were about 4% too small at O, and 3% too large at H. In four cells of amorphous InGaZnO₄, semicore potentials raised In's by 10%, Ga's by 9% and Zn's by 4%. No value here is corrected for that. In five defects' cells with the usual potentials, a cutoff of 600 eV or four k-points moved an element's in r²SCAN by under 1% on average. No larger cell was tried, and no second code has repeated a film.", "lab_check": "Against seven measured couplings of Zn, Ga and O in crystalline oxides and hydroxides, r²SCAN's median miss was 20%, which misses our bar of 15%, LAK's 20% and HSE06's 18%. r²SCAN's were 20 to 26% too small at three Ga, 43% at the one Zn, and up to 17% too large at three O. With semicore potentials, which we tried afterwards, its median miss was 18%. We found none at In or H, or in a film.", "series": "Quadrupole couplings: oxygen vacancies in amorphous In–Ga–Zn oxide (In:Ga:Zn = 2:1:1)", "cell": {"name": "cell 4, site 79", "atoms_with_no_defect": "In36 Ga18 Zn18 O99", "side_Å": 13.0, "film's_density_g/cm³": 6.1}, "charge": "0", "metals_about_the_vacant_site_in_the_perfect_film": "In2Ga", "atoms_within_4_Å_of_the_defect_or_described_below,_by_their_numbers_in_this_cell,_xyz_in_Å": "the vacant site: 0.00 0.00 0.00; Ga 42: 0.68 -0.66 -1.32; In 12: -0.28 -1.41 1.22; O 142: -0.12 0.77 -2.16; In 29: -0.99 2.10 1.11; Zn 61: 2.57 0.44 0.86; O 99: 2.54 -0.25 -1.02; O 146: 1.13 1.97 1.56; O 90: -0.53 0.29 2.84; O 95: -2.32 -1.78 0.26; Zn 56: -2.73 -0.03 -1.09; O 127: -2.68 1.33 0.35; O 156: 1.95 -1.40 1.85; O 98: 0.98 -2.13 -2.43; Ga 52: 0.88 1.43 3.30; In 26: -1.07 2.85 -2.13; O 81: -2.23 -1.44 -2.62; O 155: -0.58 3.68 -0.25; Zn 54: -2.27 -2.90 -1.25; O 129: -2.67 1.53 -2.46; O 114: 3.25 2.25 -0.05", "about_this_form": ["In r²SCAN this form's highest filled level lies 0.3 to 0.7 eV under the conduction edge. "], "nuclei": [{"nucleus": "¹⁷O of atom 127", "is": "the most changed O within 4 Å", "neighbours_(and_how_many_O_each_metal_has)": "Zn at 1.98 Å (5 O), In at 2.02 Å (5 O), In at 2.15 Å (6 O)", "from_the_defect_Å": 3.02, "in_the_perfect_film": "Zn at 1.94 Å (4 O), In at 2.05 Å (6 O), In at 2.11 Å (6 O)", "moved_from_there_Å": 0.09, "in_the_perfect_film_in_r²SCAN": {"C_Q_MHz": -5.38, "η": 0.88}, "C_Q_MHz": {"r²SCAN": -5.88, "LAK": -5.51, "HSE06": -6.22}, "η": {"r²SCAN": 0.93, "LAK": 0.91, "HSE06": 0.92}}, {"nucleus": "¹¹⁵In of atom 12", "is": "a metal with a share of the trapped electrons", "neighbours": "O at 2.13, 2.28, 2.32 and 2.37 Å; nearest metal Ga at 2.81 Å", "from_the_defect_Å": 1.89, "in_the_perfect_film": "O at 2.08, 2.10, 2.19, 2.22 and 2.24 Å; nearest metal Zn at 3.31 Å", "moved_from_there_Å": 0.26, "s_electrons_gained_in_r²SCAN": 0.13, "in_the_perfect_film_in_r²SCAN": {"C_Q_MHz": 356, "η": 0.68}, "C_Q_MHz": {"r²SCAN": -350, "LAK": -364, "HSE06": -373}, "η": {"r²SCAN": 0.99, "LAK": 0.93, "HSE06": 0.96}}, {"nucleus": "⁷¹Ga of atom 42", "is": "a metal with a share of the trapped electrons", "neighbours": "O at 1.84, 1.87 and 1.93 Å; nearest metal In at 2.81 Å", "from_the_defect_Å": 1.62, "in_the_perfect_film": "O at 1.82, 1.84, 1.87 and 1.90 Å; nearest metal Zn at 3.09 Å", "moved_from_there_Å": 0.47, "s_electrons_gained_in_r²SCAN": 0.07, "in_the_perfect_film_in_r²SCAN": {"C_Q_MHz": 21.0, "η": 0.63}, "C_Q_MHz": {"r²SCAN": 13.7, "LAK": 14.7, "HSE06": 14.4}, "η": {"r²SCAN": 0.85, "LAK": 0.6, "HSE06": 0.83}}], "other_atoms_within_4_Å": {"columns": "the atom (and its neighbours), its distance from the defect in Å, C_Q in MHz in the perfect film in r²SCAN, the same here in r²SCAN, LAK and HSE06, and η here in r²SCAN", "rows": ["O 142 (In2Ga, was In3Ga) 2.30 -3.40 4.07 3.86 4.25 0.95", "In 29 (5 O, was 6 O) 2.58 -210 -229 -229 -246 0.88", "Zn 61 (5 O) 2.74 4.9 9.0 9.1 9.1 0.19", "O 99 (InGa2Zn) 2.75 -2.95 -3.12 -3.00 -3.19 0.38", "O 146 (InGaZn2) 2.76 -0.92 -1.61 -1.46 -1.73 0.37", "O 90 (In2GaZn) 2.90 3.88 3.71 3.56 3.79 0.74", "O 95 (In2Zn2, was In2Zn) 2.94 4.82 3.01 2.82 3.06 0.49", "Zn 56 (5 O, was 4 O) 2.94 24.5 13.8 14.2 14.1 0.44", "O 156 (In2Zn2) 3.03 1.29 1.86 1.81 1.93 0.26", "O 98 (InGaZn2) 3.38 -4.23 -3.89 -3.67 -3.98 0.36", "Ga 52 (4 O) 3.71 -19.1 -19.6 -19.6 -20.4 0.28", "In 26 (5 O) 3.72 -285 -265 -262 -279 0.39", "O 81 (InZn4) 3.73 1.74 1.41 1.31 1.48 0.30", "O 155 (In2Ga) 3.73 5.89 5.98 5.49 6.27 0.49", "Zn 54 (4 O) 3.89 -24.2 -24.8 -25.0 -26.5 0.57", "O 129 (In2GaZn) 3.94 3.13 2.95 2.78 3.05 0.41", "O 114 (In2Zn2) 3.95 -3.71 -3.63 -3.41 -3.80 0.84"]}, "run_times": ["r²SCAN ground state, with core levels and field gradients, in VASP, 2 runs (170 to 171 atoms): 695 to 772 s each on 16 vCPUs (AMD EPYC).", "LAK ground state, with core levels and field gradients, in VASP (170 atoms): 1,186 s on 16 vCPUs (AMD EPYC).", "HSE06 ground state, with core levels and field gradients, in VASP (170 atoms): 2,522 s on 16 vCPUs (Intel Xeon)."]}